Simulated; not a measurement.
{"formula": "CaZnF4", "space_group": "I4_1/a", "property": "point defect", "of": {"defect": "S on F's site"}, "method": {"name": "r²SCAN supercell at one k-point, searched from several starting structures in PBEsol, corrected for its size, and set against HSE06's band edges", "program": "VASP 6.6.1, with our DFT code for the band edges and the permittivity, and pydefect 0.10.1 for the correction", "known_error": "Twenty-four acceptors' levels were 0.26 eV from measured ones on average, and mostly too deep; formation energies were 0.5 eV off for Schottky and Frenkel pairs, nearly all in halides, and a like calculation of neutral oxygen vacancies was 0.8 eV off."}, "notes": ["Charges from +3 to −1 were calculated, in a supercell of 60 atoms whose images lie 10.0 Å apart. There, at one mean-value k-point, away from Γ, VASP relaxed 16 defect structures with PBEsol, and then, with r²SCAN, the best at each charge that the defect held. A relaxation stops, often at its first step in the second functional, once it is predicted to gain under 4 meV more in the first or 8 meV in the second, and that gain is counted. One that runs out of steps may have up to 50 meV left. The size correction (after Kumagai and Oba) uses a static permittivity of 10.9 to 13.0 by axis.", "Only the nearest neighbours are listed, so longer bonds may be left out.", "The remaining notes are on the crystal's structure and ground state.", "The gap of a halide in r²SCAN is typically 25 to 35% too narrow, by our tests."], "caution": "Some of these results are doubtful; see the notes after them.", "structure": {"origin_choice": 2, "cell": {"a": 5.256, "c": 10.988}, "sites": [["Ca", "4a", 0, 0.25, 0.125], ["Zn", "4b", 0, 0.25, 0.625], ["F", "16f", 0.1795, 0.0095, 0.2857]], "relaxed_in": "r²SCAN", "starting_structure": "a measured one from the Crystallography Open Database"}, "values": {"stable_charges": null, "transition_levels": null, "formation_energy_with_fermi_level_at_valence_band_top_eV": null, "formation_energy_with_fermi_level_in_mid_gap_eV": null}, "ground_state": {"method": "r²SCAN", "program": "our DFT code", "energy_above_hull_meV_per_atom": 13, "magnetic_order": "none"}, "notes_on_the_results": {"notes": ["The band edges are HSE06's, by our DFT code, 7.8 eV apart. Aligned by the mean electrostatic potential, HSE06's valence-band top lies 1.22 eV below r²SCAN's, and its conduction-band bottom 0.50 eV above r²SCAN's, whose gap is 6.03 eV with the supercell's settings. Unless it is said below, a deep level stays put while those edges move, so its depth changes by that edge's shift.", "The defect's levels aren't settled, since at a charge of +3 the whole cell rearranged. Started from the same rearrangement, the perfect supercell gains nothing that matters in PBEsol, so the rearrangement is the defect's own, and reaches too far for this cell.", "The study goes on without counting those runs of the defect, so none of the numbers below is settled. As the Fermi level rises through the gap, the defect's charge goes from +3 to +1, then 0, then −1. (+3/+1) lies 2.69 eV above the valence-band top and 5.07 eV below the conduction-band bottom. It takes more than one electron at once (negative U), and there the charge +2 lies 0.22 eV higher. (+1/0) lies 3.59 eV above the valence-band top and 4.16 eV below the conduction-band bottom. (0/−1) lies 3.86 eV above the valence-band top and 3.89 eV below the conduction-band bottom. A missing state could only deepen the acceptor level.", "At a charge of −1, it has 2 Zn at 2.17 to 2.28 Å and 2 Ca at 2.66 Å, where F had 1 Zn at 1.93 Å and 2 Ca at 2.32 to 2.37 Å, and lies 0.4 Å off the site. At a charge of 0, with one unpaired electron and 78% of the atoms' spin on one S, it has 2 Zn at 2.21 to 2.47 Å and 2 Ca at 2.76 to 2.78 Å, where F had 1 Zn at 1.93 Å and 2 Ca at 2.32 to 2.37 Å, and lies 0.4 Å off the site. At a charge of +1, it has 1 F at 1.79 Å, where F had 1 Zn at 1.93 Å and 2 Ca at 2.32 to 2.37 Å (of which 2 Ca are now 2.82 to 3.17 Å away and 1 Zn is now 2.25 Å away), and lies 1.3 Å off the site, and one F atom has moved 1.2 Å off its site. At a charge of +3, it has 3 F at 1.61 to 1.92 Å, where F had 1 Zn at 1.93 Å and 2 Ca at 2.32 to 2.37 Å (of which 2 Ca are now 3.21 to 3.24 Å away and 1 Zn is now 2.31 Å away), and lies 1.3 Å off the site, and one Zn atom has moved 1.0 Å away from the defect's site.", "Formation energy, not settled: 2.96 eV with the Fermi level in mid-gap (−5.98 eV at the valence-band top and −0.92 eV at the conduction-band bottom), under the conditions of growth that favour the defect most, with chemical potentials, counted from the elements at 0 K, of 0.00 eV for S and −2.90 eV for F, in equilibrium with elemental S, solid ZnF₂ from the Materials Project and solid ZnS from the Materials Project. Where the energy is below zero, the defect would form until it had moved the Fermi level. These energies put the crystal 13 meV per atom above its competing phases of other formulas, which is within the functional's error, so it is taken as level with them, which narrows the chemical potentials' range or fixes them.", "At a charge of 0 the defect can capture an electron from the conduction-band bottom, which frees 3.89 eV. Its luminescence isn't settled, since its levels aren't, so these numbers are only for information. The atoms then move, by 4.0 amu^½ Å in mass-weighted distance, and give 1.68 eV to phonons, so the emission peaks at 2.22 eV. Of that relaxation, 0.77 eV is the correction for the cell's size, mostly for the ions' polarisation beyond it. The motion and its forces are only those within the cell. By the forces that set off that motion, the phonons' mean energy is 38 meV, and so the Huang–Rhys factor is 44. That makes the band 0.60 eV wide at half its height in the cold, and 0.75 eV at 300 K. The two states' parabolas cross 0.73 eV up, which is the classical barrier to capture without light. Any error in HSE06's gap passes into these energies.", "At a charge of +3 at least one starting structure didn't settle, or rearranged the whole cell, and is left out.", "These further numbers aren't settled. Another state at a charge of +3 isn't counted, since the whole cell rearranged. If it is counted, then by r²SCAN's own states, at +3, +2, +1, 0 and −1, (+3/+1) lies 2.81 eV above the valence-band top.", "The remaining notes are on the crystal's structure and ground state.", "Learned potentials relaxed some other structures of this formula and put them higher, and DFT didn't calculate them, so one may still be lower."]}, "run_times": {"this_property": ["Our DFT code, r²SCAN single point (12 atoms, 75 k-points): 7 s on 4 vCPUs (AMD EPYC).", "Our DFT code, HSE06 single point (12 atoms, 32 k-points): 13 s on 16 vCPUs (AMD EPYC).", "Our DFT code, r²SCAN single point with band energies (12 atoms, 128 k-points, bands at 4 k-points): 6 s on 4 vCPUs (AMD EPYC).", "Our DFT code, r²SCAN DFPT Γ-point phonons, permittivity and Born charges with their ground state (12 atoms, 75 k-points, further k-points of its own for the field's response): 14 s on 16 vCPUs (AMD EPYC).", "pydefect, finite-size charge corrections, 20 runs: 2 to 4 s each on 4 vCPUs (Intel Xeon), summing to 47 s.", "Its runs, timed or not, include those on the perfect crystal, and any on an element, but not those behind its hull of competing phases."]}}